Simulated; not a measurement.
{"material": "amorphous Ta₀.₇In₀.₃O₂.₂ on GaN", "family": "amorphous insulators on GaN and silicon carbide", "design": {"channel": "GaN", "host": "Ta", "guest": "In", "share": 0.3, "nitrogen": 0}, "what": "one periodic stack of amorphous Ta₀.₇In₀.₃O₂.₂ and GaN(0001), with two interfaces", "formula": "Ga120In10Ta24H18N120O84", "method": "Quenched from the melt with the learned potential PET-MAD, and partly relaxed in r²SCAN with the channel's inner planes held. The barriers use this stack's line-up, HSE06 edges for the channel, and dielectric-dependent PBE0 edges for the vibrating glass. The channel is two mirrored halves, whose backs are capped with hydrogen and face each other across a gap.", "check_against_measurements": {"summary": "Barriers for holes were compared with 18 photoemission values from three groups, mostly of simple oxides on GaN. A change of insulator within one group's values was 0.63 eV off, against 1.03 eV for predicting no change, but among the metal oxides alone it was hardly better than predicting no change. Barriers for electrons failed the same check (1.6 eV off, no better than no change), and oxynitrides, the interface's own dipole and the other properties are unchecked.", "properties": {"barrier for holes": {"bar": "missed, with an error in a change of 0.63 eV, where 0.5 was allowed and predicting no change gives 1.03", "least_change_taken_as_resolved": "0.65 eV"}}, "failed": {"barrier for electrons": "an error in a change of 1.63 eV, against a bar of 0.50 and 1.60 for predicting no change"}}, "known_limit": "Against 12 measured cases on GaN and SiC, ten of this method's conduction edges were within about 0.8 eV, as often high as low. MgO's was about 3 eV too low, and that of an oxide of Al and Ti 1.5 eV too high. So a change in the barrier for electrons between insulators was no better than predicting none.", "caveats": ["By our own rule, a cell is partly crystallised if its cations' strongest Bragg peak is over half a perfect crystal's. Glassy ones have 0.15 to 0.4 of it, and some lie between.", "The hybrid's gaps of these glasses can miss those of real films by about 2 eV either way. Silica's is 9.9 eV against a measured 8.9 (Afanas'ev and Stesmans, 2000), and MgO's barriers on GaN are 2.3 eV for holes and 0.1 for electrons, against a measured 1.2 and 2.8 (Supardan and colleagues, 2019)."], "against_photoemission": "This very pair wasn't compared. In the check's Ta₂O₅ on GaN, the insulator's conduction edge over the channel's valence edge is 0.78 eV above one group's measured value, and the barrier for holes is 0.44 eV above one group's measured value. This design may miss by another amount.", "quench_ps": 13.8, "partly_crystallised": false, "strongest_bragg_peak_of_the_cations": 0.345, "barriers_ev": {"electrons": 0.778, "holes": 1.479}, "r2scan_gap_at_one_k_point_ev": 2.313, "largest_force_left_ev_angstrom": 0.029, "structure_from_learned_potential": {"lattice_angstrom": [[9.567, 5.524, 0.0], [-9.567, 5.524, 0.0], [0.0, 0.0, 46.86]], "sites_fractional": [["Ga", 0.9995, 0.501, 0.5992], ["Ga", 0.169, 0.8355, 0.5969], ["Ga", 0.9972, 0.0028, 0.5982], ["Ga", 0.1645, 0.3337, 0.5991], ["Ga", 0.3349, 0.6719, 0.5986], ["Ga", 0.3345, 0.1717, 0.5988], ["Ga", 0.504, 0.5081, 0.5986], ["Ga", 0.6666, 0.8404, 0.5966], ["Ga", 0.4995, 0.0048, 0.5975], ["Ga", 0.6667, 0.3371, 0.603], ["Ga", 0.8353, 0.6656, 0.5977], ["Ga", 0.8355, 0.1828, 0.5974], ["N", 0.1679, 0.6677, 0.5843], ["N", 0.3339, 0.0053, 0.5847], ["N", 0.1659, 0.168, 0.5854], ["N", 0.3336, 0.5025, 0.5865], ["N", 0.4992, 0.8377, 0.584], ["N", 0.5018, 0.3393, 0.5858], ["N", 0.6715, 0.6749, 0.5846], ["N", 0.8339, 0.0106, 0.585], ["N", 0.6627, 0.1721, 0.5852], ["N", 0.8319, 0.4966, 0.585], ["N", 0.0001, 0.8361, 0.5854], ["N", 0.0073, 0.3409, 0.5832], ["Ga", 0.1665, 0.6658, 0.5432], ["Ga", 0.3336, 0.001, 0.5432], ["Ga", 0.1669, 0.1672, 0.5436], ["Ga", 0.3331, 0.5, 0.544], ["Ga", 0.4994, 0.8338, 0.5428], ["Ga", 0.5012, 0.3341, 0.5441], ["Ga", 0.6673, 0.6674, 0.5431], ["Ga", 0.8337, 0.002, 0.5433], ["Ga", 0.6661, 0.1683, 0.5437], ["Ga", 0.8328, 0.498, 0.5438], ["Ga", 0.9998, 0.8334, 0.5434], ["Ga", 0.0015, 0.3349, 0.5427], ["N", 0.0, 0.5, 0.5297], ["N", 0.1667, 0.8333, 0.5297], ["N", 0.0, 0.0, 0.5297], ["N", 0.1667, 0.3333, 0.5297], ["N", 0.3333, 0.6667, 0.5297], ["N", 0.3333, 0.1667, 0.5297], ["N", 0.5, 0.5, 0.5297], ["N", 0.6667, 0.8333, 0.5297], ["N", 0.5, 0.0, 0.5297], ["N", 0.6667, 0.3333, 0.5297], ["N", 0.8333, 0.6667, 0.5297], ["N", 0.8333, 0.1667, 0.5297], ["Ga", 0.0, 0.5, 0.4879], ["Ga", 0.1667, 0.8333, 0.4879], ["Ga", 0.0, 0.0, 0.4879], ["Ga", 0.1667, 0.3333, 0.4879], ["Ga", 0.3333, 0.6667, 0.4879], ["Ga", 0.3333, 0.1667, 0.4879], ["Ga", 0.5, 0.5, 0.4879], ["Ga", 0.6667, 0.8333, 0.4879], ["Ga", 0.5, 0.0, 0.4879], ["Ga", 0.6667, 0.3333, 0.4879], ["Ga", 0.8333, 0.6667, 0.4879], ["Ga", 0.8333, 0.1667, 0.4879], ["N", 0.1667, 0.6667, 0.4742], ["N", 0.3333, 1.0, 0.4742], ["N", 0.1667, 0.1667, 0.4742], ["N", 0.3333, 0.5, 0.4742], ["N", 0.5, 0.8333, 0.4742], ["N", 0.5, 0.3333, 0.4742], ["N", 0.6667, 0.6667, 0.4742], ["N", 0.8333, 1.0, 0.4742], ["N", 0.6667, 0.1667, 0.4742], ["N", 0.8333, 0.5, 0.4742], ["N", 0.0, 0.8333, 0.4742], ["N", 1.0, 0.3333, 0.4742], ["Ga", 0.1667, 0.6667, 0.4325], ["Ga", 0.3333, 1.0, 0.4325], ["Ga", 0.1667, 0.1667, 0.4325], ["Ga", 0.3333, 0.5, 0.4325], ["Ga", 0.5, 0.8333, 0.4325], ["Ga", 0.5, 0.3333, 0.4325], ["Ga", 0.6667, 0.6667, 0.4325], ["Ga", 0.8333, 1.0, 0.4325], ["Ga", 0.6667, 0.1667, 0.4325], ["Ga", 0.8333, 0.5, 0.4325], ["Ga", 0.0, 0.8333, 0.4325], ["Ga", 1.0, 0.3333, 0.4325], ["N", 0.0, 0.5, 0.4188], ["N", 0.1667, 0.8333, 0.4188], ["N", 0.0, 0.0, 0.4188], ["N", 0.1667, 0.3333, 0.4188], ["N", 0.3333, 0.6667, 0.4188], ["N", 0.3333, 0.1667, 0.4188], ["N", 0.5, 0.5, 0.4188], ["N", 0.6667, 0.8333, 0.4188], ["N", 0.5, 0.0, 0.4188], ["N", 0.6667, 0.3333, 0.4188], ["N", 0.8333, 0.6667, 0.4188], ["N", 0.8333, 0.1667, 0.4188], ["Ga", 0.0, 0.5, 0.3771], ["Ga", 0.1667, 0.8333, 0.3771], ["Ga", 0.0, 0.0, 0.3771], ["Ga", 0.1667, 0.3333, 0.3771], ["Ga", 0.3333, 0.6667, 0.3771], ["Ga", 0.3333, 0.1667, 0.3771], ["Ga", 0.5, 0.5, 0.3771], ["Ga", 0.6667, 0.8333, 0.3771], ["Ga", 0.5, 0.0, 0.3771], ["Ga", 0.6667, 0.3333, 0.3771], ["Ga", 0.8333, 0.6667, 0.3771], ["Ga", 0.8333, 0.1667, 0.3771], ["N", 0.1667, 0.6667, 0.3634], ["N", 0.3333, 1.0, 0.3634], ["N", 0.1667, 0.1667, 0.3634], ["N", 0.3333, 0.5, 0.3634], ["N", 0.5, 0.8333, 0.3634], ["N", 0.5, 0.3333, 0.3634], ["N", 0.6667, 0.6667, 0.3634], ["N", 0.8333, 1.0, 0.3634], ["N", 0.6667, 0.1667, 0.3634], ["N", 0.8333, 0.5, 0.3634], ["N", 0.0, 0.8333, 0.3634], ["N", 1.0, 0.3333, 0.3634], ["H", 0.3333, 1.0, 0.3416], ["H", 0.1667, 0.1667, 0.3416], ["H", 0.3333, 0.5, 0.3416], ["H", 0.5, 0.8333, 0.3416], ["H", 0.6667, 0.6667, 0.3416], ["H", 0.6667, 0.1667, 0.3416], ["H", 0.8333, 0.5, 0.3416], ["H", 0.0, 0.8333, 0.3416], ["H", 1.0, 0.3333, 0.3416], ["Ga", 0.9992, 0.4957, 0.0007], ["Ga", 0.1618, 0.8275, 0.0017], ["Ga", 0.9955, 0.9918, 0.0006], ["Ga", 0.1659, 0.3277, 0.9986], ["Ga", 0.3309, 0.6643, 0.9994], ["Ga", 0.3302, 0.161, 0.0015], ["Ga", 0.4989, 0.4968, 0.0014], ["Ga", 0.6644, 0.8313, 0.0016], ["Ga", 0.4924, 0.9966, 0.9972], ["Ga", 0.6633, 0.3301, 0.0007], ["Ga", 0.8333, 0.6652, 0.9995], ["Ga", 0.8336, 0.1586, 0.9992], ["N", 0.1637, 0.6614, 0.014], ["N", 0.3296, 0.9948, 0.0142], ["N", 0.1621, 0.1602, 0.0136], ["N", 0.3306, 0.4963, 0.0136], ["N", 0.4981, 0.8344, 0.0131], ["N", 0.4977, 0.3295, 0.0145], ["N", 0.6661, 0.6638, 0.0135], ["N", 0.8315, 0.9945, 0.0151], ["N", 0.6652, 0.1619, 0.0117], ["N", 0.8317, 0.4974, 0.0138], ["N", 0.9952, 0.8277, 0.0151], ["N", 0.9993, 0.3281, 0.0126], ["Ga", 0.1666, 0.6659, 0.0554], ["Ga", 0.3334, 0.9993, 0.0555], ["Ga", 0.1658, 0.1659, 0.0552], ["Ga", 0.3326, 0.4996, 0.055], ["Ga", 0.4995, 0.834, 0.0548], ["Ga", 0.5, 0.333, 0.0558], ["Ga", 0.6673, 0.6665, 0.0553], ["Ga", 0.8335, 0.9995, 0.0558], ["Ga", 0.6663, 0.1653, 0.0543], ["Ga", 0.8334, 0.5003, 0.0553], ["Ga", 0.9991, 0.8327, 0.0559], ["Ga", 0.0002, 0.3323, 0.0548], ["N", 0.0, 0.5, 0.0691], ["N", 0.1667, 0.8333, 0.0691], ["N", 0.0, 0.0, 0.0691], ["N", 0.1667, 0.3333, 0.0691], ["N", 0.3333, 0.6667, 0.0691], ["N", 0.3333, 0.1667, 0.0691], ["N", 0.5, 0.5, 0.0691], ["N", 0.6667, 0.8333, 0.0691], ["N", 0.5, 0.0, 0.0691], ["N", 0.6667, 0.3333, 0.0691], ["N", 0.8333, 0.6667, 0.0691], ["N", 0.8333, 0.1667, 0.0691], ["Ga", 0.0, 0.5, 0.1108], ["Ga", 0.1667, 0.8333, 0.1108], ["Ga", 0.0, 0.0, 0.1108], ["Ga", 0.1667, 0.3333, 0.1108], ["Ga", 0.3333, 0.6667, 0.1108], ["Ga", 0.3333, 0.1667, 0.1108], ["Ga", 0.5, 0.5, 0.1108], ["Ga", 0.6667, 0.8333, 0.1108], ["Ga", 0.5, 0.0, 0.1108], ["Ga", 0.6667, 0.3333, 0.1108], ["Ga", 0.8333, 0.6667, 0.1108], ["Ga", 0.8333, 0.1667, 0.1108], ["N", 0.1667, 0.6667, 0.1245], ["N", 0.3333, 1.0, 0.1245], ["N", 0.1667, 0.1667, 0.1245], ["N", 0.3333, 0.5, 0.1245], ["N", 0.5, 0.8333, 0.1245], ["N", 0.5, 0.3333, 0.1245], ["N", 0.6667, 0.6667, 0.1245], ["N", 0.8333, 1.0, 0.1245], ["N", 0.6667, 0.1667, 0.1245], ["N", 0.8333, 0.5, 0.1245], ["N", 0.0, 0.8333, 0.1245], ["N", 1.0, 0.3333, 0.1245], ["Ga", 0.1667, 0.6667, 0.1663], ["Ga", 0.3333, 1.0, 0.1663], ["Ga", 0.1667, 0.1667, 0.1663], ["Ga", 0.3333, 0.5, 0.1663], ["Ga", 0.5, 0.8333, 0.1663], ["Ga", 0.5, 0.3333, 0.1663], ["Ga", 0.6667, 0.6667, 0.1663], ["Ga", 0.8333, 1.0, 0.1663], ["Ga", 0.6667, 0.1667, 0.1663], ["Ga", 0.8333, 0.5, 0.1663], ["Ga", 0.0, 0.8333, 0.1663], ["Ga", 1.0, 0.3333, 0.1663], ["N", 0.0, 0.5, 0.1799], ["N", 0.1667, 0.8333, 0.1799], ["N", 0.0, 0.0, 0.1799], ["N", 0.1667, 0.3333, 0.1799], ["N", 0.3333, 0.6667, 0.1799], ["N", 0.3333, 0.1667, 0.1799], ["N", 0.5, 0.5, 0.1799], ["N", 0.6667, 0.8333, 0.1799], ["N", 0.5, 0.0, 0.1799], ["N", 0.6667, 0.3333, 0.1799], ["N", 0.8333, 0.6667, 0.1799], ["N", 0.8333, 0.1667, 0.1799], ["Ga", 0.0, 0.5, 0.2217], ["Ga", 0.1667, 0.8333, 0.2217], ["Ga", 0.0, 0.0, 0.2217], ["Ga", 0.1667, 0.3333, 0.2217], ["Ga", 0.3333, 0.6667, 0.2217], ["Ga", 0.3333, 0.1667, 0.2217], ["Ga", 0.5, 0.5, 0.2217], ["Ga", 0.6667, 0.8333, 0.2217], ["Ga", 0.5, 0.0, 0.2217], ["Ga", 0.6667, 0.3333, 0.2217], ["Ga", 0.8333, 0.6667, 0.2217], ["Ga", 0.8333, 0.1667, 0.2217], ["N", 0.1667, 0.6667, 0.2354], ["N", 0.3333, 1.0, 0.2354], ["N", 0.1667, 0.1667, 0.2354], ["N", 0.3333, 0.5, 0.2354], ["N", 0.5, 0.8333, 0.2354], ["N", 0.5, 0.3333, 0.2354], ["N", 0.6667, 0.6667, 0.2354], ["N", 0.8333, 1.0, 0.2354], ["N", 0.6667, 0.1667, 0.2354], ["N", 0.8333, 0.5, 0.2354], ["N", 0.0, 0.8333, 0.2354], ["N", 1.0, 0.3333, 0.2354], ["H", 0.3333, 1.0, 0.2571], ["H", 0.1667, 0.1667, 0.2571], ["H", 0.3333, 0.5, 0.2571], ["H", 0.5, 0.8333, 0.2571], ["H", 0.6667, 0.6667, 0.2571], ["H", 0.6667, 0.1667, 0.2571], ["H", 0.8333, 0.5, 0.2571], ["H", 0.0, 0.8333, 0.2571], ["H", 1.0, 0.3333, 0.2571], ["In", 0.0395, 0.3333, 0.8441], ["O", 0.9162, 0.9018, 0.913], ["O", 0.0786, 0.29, 0.695], ["O", 0.2718, 0.7026, 0.7786], ["O", 0.8046, 0.0934, 0.909], ["O", 0.0295, 0.7211, 0.7917], ["Ta", 0.4899, 0.867, 0.6601], ["In", 0.6021, 0.9461, 0.8175], ["Ta", 0.8345, 0.4523, 0.7248], ["O", 0.408, 0.5101, 0.7869], ["O", 0.7858, 0.3751, 0.907], ["O", 0.5507, 0.5918, 0.8637], ["O", 0.5073, 0.0124, 0.6379], ["O", 0.1614, 0.1862, 0.7567], ["O", 0.7499, 0.7428, 0.6747], ["O", 0.9696, 0.4749, 0.9611], ["Ta", 0.4498, 0.2221, 0.6712], ["O", 0.5296, 0.0761, 0.8097], ["O", 0.3213, 0.1715, 0.638], ["O", 0.4968, 0.4963, 0.9617], ["O", 0.7953, 0.5707, 0.6996], ["O", 0.8546, 0.2919, 0.6296], ["O", 0.1266, 0.3107, 0.6386], ["O", 0.9513, 0.653, 0.9119], ["O", 0.2067, 0.9509, 0.9173], ["O", 0.0557, 0.3115, 0.7982], ["O", 0.2096, 0.7644, 0.8448], ["O", 0.8352, 0.2862, 0.8595], ["Ta", 0.3873, 0.0851, 0.9307], ["O", 0.5279, 0.402, 0.6859], ["O", 0.0122, 0.8877, 0.8531], ["Ta", 0.2788, 0.6447, 0.8566], ["O", 0.1215, 0.8186, 0.9641], ["O", 0.8427, 0.6555, 0.9586], ["O", 0.3917, 0.7165, 0.8886], ["Ta", 0.8321, 0.4851, 0.942], ["Ta", 0.9253, 0.9888, 0.8343], ["O", 0.8702, 0.1369, 0.6656], ["Ta", 0.671, 0.5444, 0.6602], ["O", 0.8464, 0.5587, 0.7573], ["Ta", 0.0198, 0.8292, 0.9336], ["O", 0.6259, 0.9902, 0.864], ["O", 0.3895, 0.2464, 0.913], ["In", 0.1322, 0.1576, 0.6664], ["O", 0.6178, 0.345, 0.6418], ["In", 0.4808, 0.4662, 0.8277], ["O", 0.3352, 0.9469, 0.742], ["O", 0.6646, 0.8277, 0.9617], ["O", 0.5009, 0.1173, 0.6954], ["In", 0.1566, 0.7674, 0.7537], ["O", 0.2365, 0.4648, 0.7476], ["O", 0.9298, 0.3451, 0.7416], ["In", 0.987, 0.9836, 0.7581], ["In", 0.8428, 0.2044, 0.7771], ["In", 0.6647, 0.9014, 0.7358], ["O", 0.1887, 0.3117, 0.96], ["Ta", 0.0942, 0.824, 0.827], ["O", 0.3629, 0.4883, 0.9139], ["Ta", 0.4973, 0.1138, 0.7377], ["O", 0.04, 0.8535, 0.7365], ["O", 0.0417, 0.7529, 0.6842], ["O", 0.0353, 0.1528, 0.8535], ["O", 0.3453, 0.1778, 0.9624], ["O", 0.4575, 0.2073, 0.7683], ["In", 0.4686, 0.6805, 0.9363], ["Ta", 0.3503, 0.3565, 0.9392], ["Ta", 0.1023, 0.4377, 0.7196], ["O", 0.5783, 0.8224, 0.7815], ["O", 0.4646, 0.7201, 0.7307], ["Ta", 0.4115, 0.6693, 0.7679], ["O", 0.8237, 0.6159, 0.6354], ["O", 0.923, 0.6108, 0.8371], ["O", 0.0711, 0.5962, 0.7265], ["O", 0.9702, 0.9937, 0.6375], ["O", 0.1611, 0.5328, 0.6818], ["Ta", 0.1553, 0.7032, 0.6655], ["O", 0.2986, 0.2647, 0.8084], ["O", 0.8567, 0.0585, 0.7511], ["O", 0.462, 0.7532, 0.8364], ["O", 0.4576, 0.0128, 0.9589], ["O", 0.5144, 0.297, 0.835], ["O", 0.5394, 0.5505, 0.6371], ["O", 0.8494, 0.1127, 0.9621], ["O", 0.895, 0.3907, 0.6897], ["O", 0.8135, 0.3598, 0.7975], ["O", 0.5371, 0.1158, 0.9045], ["Ta", 0.8355, 0.537, 0.7983], ["O", 0.2495, 0.9906, 0.8146], ["Ta", 0.4231, 0.1607, 0.8077], ["O", 0.3249, 0.6772, 0.9614], ["O", 0.8193, 0.064, 0.8126], ["Ta", 0.9878, 0.3505, 0.66], ["O", 0.6281, 0.0697, 0.7509], ["O", 0.1873, 0.8212, 0.635], ["O", 0.9901, 0.9404, 0.8012], ["O", 0.641, 0.9149, 0.6882], ["O", 0.092, 0.5102, 0.8705], ["In", 0.9063, 0.5126, 0.8752], ["Ta", 0.7073, 0.1515, 0.8869], ["O", 0.6636, 0.8741, 0.6357], ["Ta", 0.8125, 0.9498, 0.6646], ["O", 0.6593, 0.3137, 0.7302], ["Ta", 0.8144, 0.963, 0.9379], ["O", 0.7509, 0.8515, 0.8488], ["O", 0.9587, 0.9684, 0.6921], ["O", 0.3743, 0.7096, 0.6377], ["O", 0.3348, 0.8215, 0.6836], ["O", 0.2658, 0.4834, 0.8386], ["O", 0.6767, 0.5413, 0.8052], ["O", 0.964, 0.9479, 0.9617], ["O", 0.0496, 0.5359, 0.6381], ["Ta", 0.5856, 0.7684, 0.8713], ["O", 0.6728, 0.3573, 0.9613], ["Ta", 0.2197, 0.3297, 0.7815], ["Ta", 0.8974, 0.7791, 0.7065], ["O", 0.7815, 0.7943, 0.7337], ["O", 0.6434, 0.8118, 0.91], ["O", 0.284, 0.1647, 0.6912]]}, "structure_after_r2scan": {"lattice_angstrom": [[9.567, 5.524, 0.0], [-9.567, 5.524, 0.0], [0.0, 0.0, 46.86]], "sites_fractional": [["Ga", 0.0012, 0.5015, 0.599], ["Ga", 0.1697, 0.8357, 0.597], ["Ga", 0.9977, 0.002, 0.5979], ["Ga", 0.1654, 0.3334, 0.5989], ["Ga", 0.3356, 0.6722, 0.5988], ["Ga", 0.3351, 0.1719, 0.5989], ["Ga", 0.5045, 0.5079, 0.5989], ["Ga", 0.6675, 0.8407, 0.5967], ["Ga", 0.5001, 0.0051, 0.5979], ["Ga", 0.6673, 0.337, 0.6027], ["Ga", 0.8355, 0.6649, 0.5979], ["Ga", 0.836, 0.1826, 0.5975], ["N", 0.1691, 0.6685, 0.5843], ["N", 0.3348, 0.0055, 0.5848], ["N", 0.1665, 0.1678, 0.5853], ["N", 0.3346, 0.5031, 0.5866], ["N", 0.5001, 0.8384, 0.5842], ["N", 0.5024, 0.3397, 0.5858], ["N", 0.6718, 0.6747, 0.5849], ["N", 0.8345, 0.0107, 0.5851], ["N", 0.6635, 0.1719, 0.5853], ["N", 0.8331, 0.4966, 0.5851], ["N", 0.0004, 0.8353, 0.5854], ["N", 0.0079, 0.3409, 0.5833], ["Ga", 0.1667, 0.666, 0.5432], ["Ga", 0.3338, 0.0011, 0.5433], ["Ga", 0.167, 0.1672, 0.5435], ["Ga", 0.3332, 0.5002, 0.544], ["Ga", 0.4995, 0.834, 0.5429], ["Ga", 0.5012, 0.3343, 0.5441], ["Ga", 0.6674, 0.6674, 0.5432], ["Ga", 0.8337, 0.0021, 0.5432], ["Ga", 0.666, 0.1681, 0.5436], ["Ga", 0.8329, 0.4981, 0.5437], ["Ga", 0.9998, 0.8332, 0.5434], ["Ga", 0.0016, 0.3349, 0.5427], ["N", 0.0, 0.5, 0.5297], ["N", 0.1667, 0.8333, 0.5297], ["N", 0.0, 0.0, 0.5297], ["N", 0.1667, 0.3333, 0.5297], ["N", 0.3333, 0.6667, 0.5297], ["N", 0.3333, 0.1667, 0.5297], ["N", 0.5, 0.5, 0.5297], ["N", 0.6667, 0.8333, 0.5297], ["N", 0.5, 0.0, 0.5297], ["N", 0.6667, 0.3333, 0.5297], ["N", 0.8333, 0.6667, 0.5297], ["N", 0.8333, 0.1667, 0.5297], ["Ga", 0.0, 0.5, 0.4879], ["Ga", 0.1667, 0.8333, 0.4879], ["Ga", 0.0, 0.0, 0.4879], ["Ga", 0.1667, 0.3333, 0.4879], ["Ga", 0.3333, 0.6667, 0.4879], ["Ga", 0.3333, 0.1667, 0.4879], ["Ga", 0.5, 0.5, 0.4879], ["Ga", 0.6667, 0.8333, 0.4879], ["Ga", 0.5, 0.0, 0.4879], ["Ga", 0.6667, 0.3333, 0.4879], ["Ga", 0.8333, 0.6667, 0.4879], ["Ga", 0.8333, 0.1667, 0.4879], ["N", 0.1667, 0.6667, 0.4742], ["N", 0.3333, 1.0, 0.4742], ["N", 0.1667, 0.1667, 0.4742], ["N", 0.3333, 0.5, 0.4742], ["N", 0.5, 0.8333, 0.4742], ["N", 0.5, 0.3333, 0.4742], ["N", 0.6667, 0.6667, 0.4742], ["N", 0.8333, 1.0, 0.4742], ["N", 0.6667, 0.1667, 0.4742], ["N", 0.8333, 0.5, 0.4742], ["N", 0.0, 0.8333, 0.4742], ["N", 1.0, 0.3333, 0.4742], ["Ga", 0.1667, 0.6667, 0.4325], ["Ga", 0.3333, 1.0, 0.4325], ["Ga", 0.1667, 0.1667, 0.4325], ["Ga", 0.3333, 0.5, 0.4325], ["Ga", 0.5, 0.8333, 0.4325], ["Ga", 0.5, 0.3333, 0.4325], ["Ga", 0.6667, 0.6667, 0.4325], ["Ga", 0.8333, 1.0, 0.4325], ["Ga", 0.6667, 0.1667, 0.4325], ["Ga", 0.8333, 0.5, 0.4325], ["Ga", 0.0, 0.8333, 0.4325], ["Ga", 1.0, 0.3333, 0.4325], ["N", 0.0, 0.5, 0.4188], ["N", 0.1667, 0.8333, 0.4188], ["N", 0.0, 0.0, 0.4188], ["N", 0.1667, 0.3333, 0.4188], ["N", 0.3333, 0.6667, 0.4188], ["N", 0.3333, 0.1667, 0.4188], ["N", 0.5, 0.5, 0.4188], ["N", 0.6667, 0.8333, 0.4188], ["N", 0.5, 0.0, 0.4188], ["N", 0.6667, 0.3333, 0.4188], ["N", 0.8333, 0.6667, 0.4188], ["N", 0.8333, 0.1667, 0.4188], ["Ga", 0.0, 0.5, 0.3771], ["Ga", 0.1667, 0.8333, 0.3771], ["Ga", 0.0, 0.0, 0.3771], ["Ga", 0.1667, 0.3333, 0.3771], ["Ga", 0.3333, 0.6667, 0.3771], ["Ga", 0.3333, 0.1667, 0.3771], ["Ga", 0.5, 0.5, 0.3771], ["Ga", 0.6667, 0.8333, 0.3771], ["Ga", 0.5, 0.0, 0.3771], ["Ga", 0.6667, 0.3333, 0.3771], ["Ga", 0.8333, 0.6667, 0.3771], ["Ga", 0.8333, 0.1667, 0.3771], ["N", 0.1667, 0.6667, 0.3634], ["N", 0.3333, 1.0, 0.3634], ["N", 0.1667, 0.1667, 0.3634], ["N", 0.3333, 0.5, 0.3634], ["N", 0.5, 0.8333, 0.3634], ["N", 0.5, 0.3333, 0.3634], ["N", 0.6667, 0.6667, 0.3634], ["N", 0.8333, 1.0, 0.3634], ["N", 0.6667, 0.1667, 0.3634], ["N", 0.8333, 0.5, 0.3634], ["N", 0.0, 0.8333, 0.3634], ["N", 1.0, 0.3333, 0.3634], ["H", 0.3333, 1.0, 0.3416], ["H", 0.1667, 0.1667, 0.3416], ["H", 0.3333, 0.5, 0.3416], ["H", 0.5, 0.8333, 0.3416], ["H", 0.6667, 0.6667, 0.3416], ["H", 0.6667, 0.1667, 0.3416], ["H", 0.8333, 0.5, 0.3416], ["H", 0.0, 0.8333, 0.3416], ["H", 1.0, 0.3333, 0.3416], ["Ga", 0.0001, 0.4954, 0.0009], ["Ga", 0.1629, 0.828, 0.0017], ["Ga", 0.9965, 0.9917, 0.0008], ["Ga", 0.1676, 0.3279, 0.9987], ["Ga", 0.3323, 0.6649, 0.9993], ["Ga", 0.3312, 0.1609, 0.0014], ["Ga", 0.4996, 0.4967, 0.0014], ["Ga", 0.6653, 0.8311, 0.0016], ["Ga", 0.4941, 0.9974, 0.9975], ["Ga", 0.6647, 0.3304, 0.0006], ["Ga", 0.8346, 0.6649, 0.9995], ["Ga", 0.8349, 0.1584, 0.9994], ["N", 0.1649, 0.6617, 0.0139], ["N", 0.3307, 0.995, 0.0142], ["N", 0.1633, 0.1601, 0.0136], ["N", 0.3319, 0.4967, 0.0136], ["N", 0.4994, 0.8348, 0.0131], ["N", 0.4988, 0.3294, 0.0144], ["N", 0.6673, 0.6636, 0.0134], ["N", 0.8325, 0.9941, 0.0151], ["N", 0.6669, 0.1624, 0.0118], ["N", 0.8329, 0.4976, 0.0139], ["N", 0.9961, 0.8274, 0.0151], ["N", 0.0006, 0.3279, 0.0127], ["Ga", 0.1667, 0.666, 0.0554], ["Ga", 0.3335, 0.9994, 0.0555], ["Ga", 0.1659, 0.1659, 0.0552], ["Ga", 0.3326, 0.4996, 0.0551], ["Ga", 0.4996, 0.8341, 0.0549], ["Ga", 0.5, 0.333, 0.0557], ["Ga", 0.6675, 0.6665, 0.0553], ["Ga", 0.8335, 0.9994, 0.0559], ["Ga", 0.6665, 0.1654, 0.0544], ["Ga", 0.8335, 0.5003, 0.0554], ["Ga", 0.9991, 0.8326, 0.0559], ["Ga", 0.0004, 0.3323, 0.0549], ["N", 0.0, 0.5, 0.0691], ["N", 0.1667, 0.8333, 0.0691], ["N", 0.0, 0.0, 0.0691], ["N", 0.1667, 0.3333, 0.0691], ["N", 0.3333, 0.6667, 0.0691], ["N", 0.3333, 0.1667, 0.0691], ["N", 0.5, 0.5, 0.0691], ["N", 0.6667, 0.8333, 0.0691], ["N", 0.5, 0.0, 0.0691], ["N", 0.6667, 0.3333, 0.0691], ["N", 0.8333, 0.6667, 0.0691], ["N", 0.8333, 0.1667, 0.0691], ["Ga", 0.0, 0.5, 0.1108], ["Ga", 0.1667, 0.8333, 0.1108], ["Ga", 0.0, 0.0, 0.1108], ["Ga", 0.1667, 0.3333, 0.1108], ["Ga", 0.3333, 0.6667, 0.1108], ["Ga", 0.3333, 0.1667, 0.1108], ["Ga", 0.5, 0.5, 0.1108], ["Ga", 0.6667, 0.8333, 0.1108], ["Ga", 0.5, 0.0, 0.1108], ["Ga", 0.6667, 0.3333, 0.1108], ["Ga", 0.8333, 0.6667, 0.1108], ["Ga", 0.8333, 0.1667, 0.1108], ["N", 0.1667, 0.6667, 0.1245], ["N", 0.3333, 1.0, 0.1245], ["N", 0.1667, 0.1667, 0.1245], ["N", 0.3333, 0.5, 0.1245], ["N", 0.5, 0.8333, 0.1245], ["N", 0.5, 0.3333, 0.1245], ["N", 0.6667, 0.6667, 0.1245], ["N", 0.8333, 1.0, 0.1245], ["N", 0.6667, 0.1667, 0.1245], ["N", 0.8333, 0.5, 0.1245], ["N", 0.0, 0.8333, 0.1245], ["N", 1.0, 0.3333, 0.1245], ["Ga", 0.1667, 0.6667, 0.1663], ["Ga", 0.3333, 1.0, 0.1663], ["Ga", 0.1667, 0.1667, 0.1663], ["Ga", 0.3333, 0.5, 0.1663], ["Ga", 0.5, 0.8333, 0.1663], ["Ga", 0.5, 0.3333, 0.1663], ["Ga", 0.6667, 0.6667, 0.1663], ["Ga", 0.8333, 1.0, 0.1663], ["Ga", 0.6667, 0.1667, 0.1663], ["Ga", 0.8333, 0.5, 0.1663], ["Ga", 0.0, 0.8333, 0.1663], ["Ga", 1.0, 0.3333, 0.1663], ["N", 0.0, 0.5, 0.1799], ["N", 0.1667, 0.8333, 0.1799], ["N", 0.0, 0.0, 0.1799], ["N", 0.1667, 0.3333, 0.1799], ["N", 0.3333, 0.6667, 0.1799], ["N", 0.3333, 0.1667, 0.1799], ["N", 0.5, 0.5, 0.1799], ["N", 0.6667, 0.8333, 0.1799], ["N", 0.5, 0.0, 0.1799], ["N", 0.6667, 0.3333, 0.1799], ["N", 0.8333, 0.6667, 0.1799], ["N", 0.8333, 0.1667, 0.1799], ["Ga", 0.0, 0.5, 0.2217], ["Ga", 0.1667, 0.8333, 0.2217], ["Ga", 0.0, 0.0, 0.2217], ["Ga", 0.1667, 0.3333, 0.2217], ["Ga", 0.3333, 0.6667, 0.2217], ["Ga", 0.3333, 0.1667, 0.2217], ["Ga", 0.5, 0.5, 0.2217], ["Ga", 0.6667, 0.8333, 0.2217], ["Ga", 0.5, 0.0, 0.2217], ["Ga", 0.6667, 0.3333, 0.2217], ["Ga", 0.8333, 0.6667, 0.2217], ["Ga", 0.8333, 0.1667, 0.2217], ["N", 0.1667, 0.6667, 0.2354], ["N", 0.3333, 1.0, 0.2354], ["N", 0.1667, 0.1667, 0.2354], ["N", 0.3333, 0.5, 0.2354], ["N", 0.5, 0.8333, 0.2354], ["N", 0.5, 0.3333, 0.2354], ["N", 0.6667, 0.6667, 0.2354], ["N", 0.8333, 1.0, 0.2354], ["N", 0.6667, 0.1667, 0.2354], ["N", 0.8333, 0.5, 0.2354], ["N", 0.0, 0.8333, 0.2354], ["N", 1.0, 0.3333, 0.2354], ["H", 0.3333, 1.0, 0.2571], ["H", 0.1667, 0.1667, 0.2571], ["H", 0.3333, 0.5, 0.2571], ["H", 0.5, 0.8333, 0.2571], ["H", 0.6667, 0.6667, 0.2571], ["H", 0.6667, 0.1667, 0.2571], ["H", 0.8333, 0.5, 0.2571], ["H", 0.0, 0.8333, 0.2571], ["H", 1.0, 0.3333, 0.2571], ["In", 0.0504, 0.3335, 0.8439], ["O", 0.9219, 0.9037, 0.913], ["O", 0.0858, 0.2886, 0.6949], ["O", 0.2803, 0.7018, 0.7786], ["O", 0.8089, 0.0936, 0.909], ["O", 0.0351, 0.7181, 0.7915], ["Ta", 0.4935, 0.8685, 0.6604], ["In", 0.6108, 0.9473, 0.8173], ["Ta", 0.8411, 0.4515, 0.7249], ["O", 0.4146, 0.5086, 0.7867], ["O", 0.7909, 0.3735, 0.9068], ["O", 0.5579, 0.5938, 0.8641], ["O", 0.5071, 0.0142, 0.6386], ["O", 0.1658, 0.183, 0.7556], ["O", 0.7512, 0.7402, 0.6753], ["O", 0.9712, 0.4744, 0.9613], ["Ta", 0.4544, 0.217, 0.671], ["O", 0.5407, 0.0807, 0.811], ["O", 0.3221, 0.1722, 0.638], ["O", 0.4981, 0.4945, 0.9617], ["O", 0.7985, 0.5683, 0.6998], ["O", 0.8554, 0.2887, 0.63], ["O", 0.1298, 0.3095, 0.6385], ["O", 0.9554, 0.6518, 0.912], ["O", 0.2106, 0.9517, 0.9171], ["O", 0.0662, 0.3118, 0.798], ["O", 0.2168, 0.764, 0.8449], ["O", 0.8455, 0.2868, 0.8596], ["Ta", 0.392, 0.086, 0.9306], ["O", 0.5328, 0.3956, 0.6864], ["O", 0.0196, 0.8863, 0.8528], ["Ta", 0.2882, 0.6466, 0.8569], ["O", 0.1254, 0.8188, 0.964], ["O", 0.8464, 0.6547, 0.9586], ["O", 0.3997, 0.7203, 0.8891], ["Ta", 0.8348, 0.4843, 0.9418], ["Ta", 0.9356, 0.9896, 0.834], ["O", 0.8765, 0.1361, 0.6658], ["Ta", 0.6706, 0.5418, 0.6605], ["O", 0.8495, 0.5566, 0.7575], ["Ta", 0.0239, 0.8291, 0.9334], ["O", 0.6336, 0.9904, 0.8637], ["O", 0.4003, 0.2499, 0.9132], ["In", 0.1371, 0.156, 0.6662], ["O", 0.6191, 0.3421, 0.6417], ["In", 0.4803, 0.4636, 0.8286], ["O", 0.3426, 0.9455, 0.743], ["O", 0.6668, 0.827, 0.9617], ["O", 0.506, 0.1145, 0.6959], ["In", 0.1631, 0.765, 0.7534], ["O", 0.2434, 0.465, 0.7471], ["O", 0.9367, 0.3453, 0.742], ["In", 0.9918, 0.9801, 0.7575], ["In", 0.8516, 0.2049, 0.7772], ["In", 0.6721, 0.9021, 0.7358], ["O", 0.1915, 0.3113, 0.9602], ["Ta", 0.1004, 0.8217, 0.8266], ["O", 0.3635, 0.4866, 0.9138], ["Ta", 0.5036, 0.1131, 0.7383], ["O", 0.046, 0.8505, 0.7359], ["O", 0.0459, 0.749, 0.6841], ["O", 0.0452, 0.1527, 0.8535], ["O", 0.3447, 0.1758, 0.9622], ["O", 0.4653, 0.2079, 0.769], ["In", 0.4686, 0.6809, 0.9351], ["Ta", 0.3529, 0.3559, 0.9392], ["Ta", 0.1081, 0.436, 0.7192], ["O", 0.5857, 0.8209, 0.7819], ["O", 0.4741, 0.7189, 0.7306], ["Ta", 0.4198, 0.6682, 0.7677], ["O", 0.8228, 0.6142, 0.6356], ["O", 0.9304, 0.6108, 0.8371], ["O", 0.0749, 0.5943, 0.7261], ["O", 0.9704, 0.9912, 0.6372], ["O", 0.1664, 0.5315, 0.6814], ["Ta", 0.162, 0.7027, 0.6651], ["O", 0.3025, 0.2613, 0.8077], ["O", 0.8638, 0.059, 0.7511], ["O", 0.4703, 0.7528, 0.8365], ["O", 0.461, 0.0145, 0.9592], ["O", 0.5112, 0.2932, 0.8368], ["O", 0.5372, 0.5464, 0.6378], ["O", 0.851, 0.1108, 0.9624], ["O", 0.9018, 0.3879, 0.6901], ["O", 0.8222, 0.3597, 0.7982], ["O", 0.5431, 0.1133, 0.9046], ["Ta", 0.8399, 0.5347, 0.7986], ["O", 0.2584, 0.9887, 0.8146], ["Ta", 0.4299, 0.1604, 0.8085], ["O", 0.3282, 0.6774, 0.9613], ["O", 0.8285, 0.0636, 0.8125], ["Ta", 0.9916, 0.3484, 0.6597], ["O", 0.6322, 0.0666, 0.7518], ["O", 0.188, 0.822, 0.6352], ["O", 0.9983, 0.9393, 0.8008], ["O", 0.6463, 0.9168, 0.6884], ["O", 0.1013, 0.5106, 0.8705], ["In", 0.9147, 0.5109, 0.8751], ["Ta", 0.7138, 0.1528, 0.8867], ["O", 0.6639, 0.8724, 0.6359], ["Ta", 0.8158, 0.9485, 0.6645], ["O", 0.6669, 0.3106, 0.7305], ["Ta", 0.8178, 0.9621, 0.9382], ["O", 0.7612, 0.8528, 0.8489], ["O", 0.9623, 0.9654, 0.6917], ["O", 0.3714, 0.7113, 0.6381], ["O", 0.3393, 0.8218, 0.6841], ["O", 0.2774, 0.4828, 0.8398], ["O", 0.6798, 0.535, 0.8064], ["O", 0.9664, 0.9466, 0.9619], ["O", 0.0527, 0.5338, 0.6379], ["Ta", 0.5963, 0.772, 0.871], ["O", 0.6755, 0.3563, 0.9612], ["Ta", 0.2274, 0.3274, 0.7804], ["Ta", 0.9021, 0.7756, 0.7061], ["O", 0.7906, 0.7954, 0.7342], ["O", 0.6494, 0.8116, 0.91], ["O", 0.2884, 0.1589, 0.691]]}, "definitions": "The barrier for holes is the channel's valence edge less the insulator's, and that for electrons is the insulator's conduction edge less the channel's. By our own rule, the glass's valence edge passes over one filled level for every 20 anions, which in oxides usually puts it 0.2 to 0.7 eV under the highest, and with nitrogen can put it further. Its conduction edge passes over up to as many empty levels that are spread over fewer than ten atoms.", "run_times": ["r²SCAN and HSE06 on the channel's crystal (4 atoms): 11 s on 16 vCPUs (Intel Xeon).", "melt, quench and vibrations of the glass with PET-MAD, 6 runs (96 atoms): 2,368 to 2,606 s each on 4 vCPUs (AMD EPYC).", "r²SCAN relaxation of the glass in the DFT code, 6 runs (96 atoms): 243 to 528 s each on 16 vCPUs (AMD EPYC).", "levels of the glass in the DFT code, once with HSE06 and twice with dielectric-dependent PBE0, 6 runs (96 atoms): 219 to 619 s each on 16 vCPUs (AMD EPYC, Intel Xeon).", "melt and quench of the insulator on the channel with PET-MAD, 10 runs (286 atoms): 1,297 to 4,021 s each on 16 vCPUs (AMD EPYC).", "r²SCAN relaxation of the stack in the DFT code, 10 runs (376 atoms): 356 to 1,114 s each on 16 vCPUs (AMD EPYC, Intel Xeon)."]}